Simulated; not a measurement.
{"formula": "La2PdIn3", "space_group": "Pmm2", "property": "Bader charges", "method": {"name": "r²SCAN, with Bader's analysis of the density", "program": "our DFT code", "known_error": "In our tests on over 100 crystals, our DFT code's and VASP's mean charges of an element differed by 0.01 e in the median, and by about 0.3 e at most, in perchlorates, where our DFT code's match a calculation with all the electrons."}, "notes": ["Sites are numbered by element in the order of the structure's list, and are given only where an element's atoms differ by 0.05 e or more.", "A Bader charge is not an oxidation state: in a salt it's usually smaller, and in an alloy it also counts how the atoms share the space.", "Our own script averages the atoms' charges, and gives any maximum of the density on a bond between two like atoms of a non-metal or metalloid to those atoms.", "Electrons between the atoms, as in an electride, count as an atom's unless the density has a maximum there."], "values": {"mean_charges_e": {"La": 1.44, "Pd": -1.1, "In": -0.59}, "charges_of_unlike_sites_e": {"La1": 1.41, "La2": 1.47, "In1": -0.52, "In2": -0.58, "In3": -0.68}, "mean_basin_volumes_Å3": {"La": 24.3, "Pd": 26.4, "In": 29.1}}, "structure": {"cell": {"a": 3.931, "b": 4.866, "c": 8.479}, "sites": [["La", "1a", 0, 0, 0], ["La", "1b", 0, 0.5, 0.4556], ["Pd", "1c", 0.5, 0, 0.3034], ["In", "1c", 0.5, 0, 0.6284], ["In", "1d", 0.5, 0.5, 0.1467], ["In", "1d", 0.5, 0.5, 0.8079]], "relaxed_in": "r²SCAN", "starting_structure": "a calculated one from the Alexandria database"}, "ground_state": {"method": "r²SCAN", "program": "our DFT code", "energy_above_hull_meV_per_atom": 41, "magnetic_order": "none"}, "run_times": {"this_property": ["Our DFT code, r²SCAN single point with Bader charges (6 atoms, 504 k-points): 25 s on 4 vCPUs (AMD EPYC)."]}}